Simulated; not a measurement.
{"title": "A matched pair for the selective deposition of Mo: MoCp₂H₂, with SiMe₂(NMe₂)₂ as the inhibitor, on W(110) and on Si₃N₄", "precursor": "MoCp₂H₂ [bis(cyclopentadienyl)dihydridomolybdenum]", "inhibitor": "SiMe₂(NMe₂)₂ [bis(dimethylamino)dimethylsilane]", "co-reactant": "H₂ [hydrogen]", "series": ["Selective deposition: each precursor, after SiMe₂(NMe₂)₂ [bis(dimethylamino)dimethylsilane], on two surfaces. The first is bare W(110), and the second is amorphous Si₃N₄ with 4.3 NH₂ and 4.3 NH per nm²", "Selective deposition: MoCp₂H₂ [bis(cyclopentadienyl)dihydridomolybdenum], after each inhibitor, on two surfaces. The first is bare W(110), and the second is amorphous Si₃N₄ with 4.3 NH₂ and 4.3 NH per nm²"], "method": "Plane-wave PAW DFT, on periodic slabs. Learned potentials quenched any glass and proposed the poses and paths, and r²SCAN+rVV10 refined the lowest, so it gives the structures, bond lengths and charges. The other functionals' energies are single points on those structures, with hybrids only where the slab has a gap. A lower pose or path may exist, and only a few sorts of first reaction were searched. On a layer those were up to three sorts at what is left of the surface, and one attack on the inhibitor.", "known_errors": "Such calculations failed our test of whether they predict a measured selectivity. A kinetic rule, which we fixed beforehand, turned their energies into a call of growth on one surface, on the other, or with no selectivity. It was right for 22 of 50 published cases (44%), where always saying “no selectivity” is right for 25. Of the 25 selective cases it got 6 and had 3 backwards, and it called 9 of the other 25 selective. Where all the functionals agreed it was right for 19 of 38. On 24 further cases it got 11, as does that same guess. This tests the slabs, the energies and that rule together, and says nothing of any one energy's accuracy. The simpler comparisons of rates that are given here weren't tested themselves, and neither they nor the methods' agreement should be read as a forecast of whether or where a film grows. Each surface is one small, ideal patch, which is taken to stay as it is. A rate is that of the most reactive site that was found, however scarce, so a face with few such sites can seem as reactive as one with many. Steps, grain boundaries, dirt, later reactions, the precursor's decomposition in the gas and the growth of nuclei are left out, so a ratio of first steps' rates isn't a film's selectivity. This method's transition states missed our check against measurements: r²SCAN+rVV10 put 18 of 19, mostly of small molecules on silicon and metals, lower against the gas than experiments do, and was off by 0.38 eV on average (76% of their mean size, or 3.7 decades in a rate at 250 °C), and rev-vdW-DF2 by 0.30 eV (59%). A second check judged r²SCAN+rVV10's mean errors by pass marks that we fixed beforehand. Its measurements are mostly of small molecules, and its desorptions mostly of weakly bound ones, near 200 K. The 55 free-energy barriers to desorption from metals were 22% off, mostly too high, which passes, but is no better than guessing one value for all (rev-vdW-DF2 was 30% off, mostly too low, and misses). Without Au and Ag r²SCAN+rVV10's error is 32%, which would miss. The 31 on bare oxides and graphite were 18% off, which passes (rev-vdW-DF2 was 29% off, and misses). The 20 prefactors of desorption were 1.5 decades off, mostly too high, which only just passes, but is no better than guessing one value for all. The 16 free-energy barriers to a first reaction on metals were 26% off, mostly too low, which misses (rev-vdW-DF2 was 26% off, mostly too low, and misses). The 14 free-energy barriers to a layer's decomposition on metals were 51% off, mostly too high, which misses, and is no better than guessing one value for all (rev-vdW-DF2 was 50% off, and misses). The worst was four times too high, in a perfect layer that left its fragments no free site, and 3 more layers gave no value. The 10 chances that a precursor reacts at a collision were 4.2 decades off, too high in 8, which misses, and is no better than guessing one value for all (rev-vdW-DF2 was 4.0 decades off, too high in 8, and misses). About half of those references are our estimates from the dose that saturates a face, whereas the calculation is for its best site. The 12 chances that H₂ or CH₄ reacts at a collision with a metal were 1.6 decades off, too high in 12, which passes (rev-vdW-DF2 was 1.0 decades off, too high in 10, and passes). The 43 full layers' densities were 27% off, which misses. On metals the outcome was right for 42 of 43 molecules that react on heating, and 18 of 27 that leave whole, which misses. Another 5 of its slowest cases hadn't ended. No rate was checked for a precursor of Mo, Ru or Hf, on a native oxide, or for any precursor on a layer. The Si₃N₄ slab isn't in its lowest form. The values here count from the slab as it was prepared, unless they say otherwise.", "definitions": "Energies are electronic ones, in eV, with no zero-point term. A binding energy, a top and a reaction energy count from the surface and the molecule apart, and are negative where they lie lower. A reaction's top is its highest saddle, or what stands in for one, and its products may lie higher still. Its barrier is that top above the whole molecule's bound state, as it's given. No barrier was searched between that state and the gas or a path's start, so the desorption barrier is taken as the binding's size. A reaction's values are those of the site where its path was followed, and its product may lie lower at another. A table of the fastest reaction's rates takes each method's own fastest at each temperature. But on a layer each reaction's way in from the gas was followed too, and gives the top where it's the harder step. A layer's loss counts from the intact layer, with any co-reactant apart. It's that of one of the better-held molecules, so a weaker one may go sooner, and the last ones later. A method that has no value for it is given r²SCAN+rVV10's in the fates. Those and the uptakes are a freshly dosed layer's, before any co-reactant. A star marks what is bound to the surface, and ·H a molecule or ligand that has taken up a hydrogen.", "rates": {"about": "Rates are by transition-state theory, from each named method's energies on r²SCAN+rVV10's structures, with a value for each temperature. The spread is the range of the methods' logarithms. rev-vdW-DF2 and optB88-vdW are close kin, so their agreement shows little. Gases are ideal, with their translation, rigid rotation, symmetry number and spin. Calculated vibrations are r²SCAN+rVV10's harmonic ones, of the whole molecule and of the surface's light atoms that it engages. A small imaginary one counts as real, and any under 50 cm⁻¹ is raised to that. Estimated vibrations come from a rule of ours, which turns a gas's rigid motions into soft vibrations and is fitted to calculated ones, so their prefactors are only typical ones. On 919 calculated states, most of them outside that fit, it misses the free energy's thermal part by 12% on average (about 13-fold in a rate at 280 °C), and by far more with bulky ligands, so it's shifted to match a like calculated state where there is one. For a bulky precursor that is bonded or reacting on an insulator's layer, that shift instead comes from fits of ours to how tightly its structure is held, made on about 4,000 calculated states. With each face left out in turn, they miss those states' thermal part by 5% on average (about threefold in a rate at 250 °C). They're less sure in the most crowded states, and at a top that is no saddle. On a conductor's layer the same fits are used, and are less sure, since they were made on insulators. They're corrected there by half of their mean miss on the clean face, for that precursor or else for others. Every site is taken to cover 0.2 nm², to match the calculated one, to ignore its neighbours and to trap each molecule that strikes it while it's empty. Desorption follows from that by detailed balance. “At once” marks a constant over kT/h, about 10¹³ s⁻¹, where this theory fails and no spread is given. A reaction's rate is how fast an unreacted site is converted for good, if that were its only reaction. A product can fall back until its by-product leaves, or until a further step uses it up, which is assumed to take a second. Only the time that a site spends unreacted is counted, so a rate can exceed that step's. A layer's group that leaves as a molecule counts as lost only once it's in the gas. An H atom that splits off an arriving molecule on a metal is assumed not to return. The rate includes the wait for a molecule, so it can't exceed the collisions, and methods that all reach that limit may still differ on the barrier. Tunnelling, other conformers and a weakly bound molecule's free gliding are left out, so the spread isn't the whole error. These are single steps on an ideal face, and not rates of growth.", "celsius": [150, 250, 350], "pressures_Pa": {"precursor": 10, "inhibitor": 100, "co-reactant": 100}}, "surfaces": {"W(110)": {"is": "bare W(110)", "work_function_eV": {"r²SCAN+rVV10": 4.99}}, "Si₃N₄": {"is": "amorphous Si₃N₄ with 4.3 NH₂ and 4.3 NH per nm²", "note": "This is one patch of 1.2 nm² of one glass, whose sites differ from each other and from other patches'. Its top has tetrahedra that share an edge, which may be unusually reactive.", "slab's_band_edges_from_the_vacuum_eV": {"r²SCAN+rVV10": {"highest_filled": -4.53, "lowest_empty": -0.76}, "HSE06-D3(BJ)": {"highest_filled": -5.15, "lowest_empty": -0.75}}}}, "precursor_on_the_clean_surfaces": {"W(110)": {"cell": "1.13 nm², 64 atoms before the gas, 3×3 k-points and 510 eV", "doubts": ["Some of these results are doubtful; see the notes after them."], "whole_molecule": {"held_by": "4 bonds between its Mo and the face's W, 8 bonds between its C and the face's W and 2 bonds between its H and the face's W", "shortest_distances_Å": {"its Mo to the face's W": 2.56, "its C to the face's W": 2.13, "its H to the face's W": 1.91}, "its_most_stretched_bond": "Mo–C, by 105%", "bader_charge_of_the_bound_molecule_e": -1.54, "binding_energy_eV": {"r²SCAN+rVV10": -5.46, "rev-vdW-DF2": -4.85, "optB88-vdW": -4.62, "spread": "0.84 eV (15%)"}, "vibrations": "calculated", "desorption": {"log10_prefactor_per_second_at_250_C": 18.5, "log10_rate_constant_per_second": {"r²SCAN+rVV10": [-47.4, -34.8, -26.3], "rev-vdW-DF2": [-40.1, -28.9, -21.3], "optB88-vdW": [-37.4, -26.7, -19.5], "spread": [10.0, 8.1, 6.8]}}}, "fastest_reaction_by_r²SCAN+rVV10_at_250_C": {"equation": "MoCp₂H₂ → MoH(C₅H₅)₂* + H*", "doubts": ["Some of these results are doubtful; see the notes after them."], "sort": "scission of its Mo–H bond", "lengths_at_its_top_Å": {"Mo–H, parting": 2.65}, "bader_charge_of_the_gas's_atoms_at_its_end_e": -1.84, "barrier_eV": {"r²SCAN+rVV10": 0.4, "rev-vdW-DF2": 0.38, "optB88-vdW": 0.36, "spread": "0.04 eV (10%)"}, "top_eV": {"r²SCAN+rVV10": -5.06, "rev-vdW-DF2": -4.47, "optB88-vdW": -4.26, "spread": "0.80 eV (16%)"}, "reaction_energy_eV": {"r²SCAN+rVV10": -5.64, "rev-vdW-DF2": -4.98, "optB88-vdW": -4.74, "spread": "0.90 eV (16%)"}, "vibrations": "calculated", "log10_prefactor_per_second_at_250_C": 13.7, "notes_on_the_results": {"doubts": ["By r²SCAN+rVV10 at 250 °C its H could return within a second, so its rate holds only if that H is carried off."]}}, "log10_rate_of_the_fastest_reaction_per_site_per_second": {"r²SCAN+rVV10": [4.2, 4.2, 4.1], "rev-vdW-DF2": [4.2, 4.2, 4.1], "optB88-vdW": [4.2, 4.2, 4.1], "spread": [0.0, 0.0, 0.0]}, "other_reactions": [{"equation": "MoCp₂H₂ → MoC₁₀H₁₀* + H* + H*, in which further bonds part too", "r²SCAN+rVV10": {"reaction_energy_eV": -4.5}, "notes_on_the_results": {"doubts": ["No barrier was found.", "Bonds other than its own changed too, and the energies include that."]}}], "notes_on_the_results": {"doubts": ["The bound molecule has a bond far longer than in the gas (Mo–C, by 105%), so it's only loosely called whole. Its binding, and the barriers that count from it, are those of a molecule that has already opened or partly come apart."]}}, "Si₃N₄": {"cell": "1.16 nm², 105 atoms before the gas, 1×1 k-points and 510 eV", "whole_molecule": {"held_by": "1 dihydrogen bond between its H and the face's H", "shortest_distances_Å": {"its H to the face's H": 1.98}, "bader_charge_of_the_bound_molecule_e": 0.03, "binding_energy_eV": {"r²SCAN+rVV10": -0.87, "rev-vdW-DF2": -0.76, "optB88-vdW": -0.96, "HSE06-D3(BJ)": -0.99, "ωB97M-V": -0.96, "spread": "0.23 eV (26%)"}, "vibrations": "calculated", "desorption": {"log10_prefactor_per_second_at_250_C": 17.2, "log10_rate_constant_per_second": {"r²SCAN+rVV10": [8.2, 9.9, 11.1], "rev-vdW-DF2": [9.5, 11.0, 11.9], "optB88-vdW": [7.1, 9.1, 10.4], "HSE06-D3(BJ)": [6.7, 8.7, 10.1], "ωB97M-V": [7.1, 9.1, 10.3], "spread": [2.8, 2.3, 1.8]}}}, "fastest_reaction_by_r²SCAN+rVV10_at_250_C": {"equation": "N–H* + MoCp₂H₂ → N–MoH₂(C₅H₅)* + CpH", "sort": "exchange of its C₅H₅ with the face's N–H", "lengths_at_its_top_Å": {"N–H, parting": 1.36, "H–C, forming": 1.33, "Mo–N, forming": 2.17}, "barrier_eV": {"r²SCAN+rVV10": 2.27, "rev-vdW-DF2": 2.12, "optB88-vdW": 2.08, "HSE06-D3(BJ)": 2.42, "ωB97M-V": 2.75, "spread": "0.67 eV (30%)"}, "top_eV": {"r²SCAN+rVV10": 1.4, "rev-vdW-DF2": 1.36, "optB88-vdW": 1.12, "HSE06-D3(BJ)": 1.42, "ωB97M-V": 1.79, "spread": "0.67 eV (48%)"}, "reaction_energy_with_the_by_product_in_the_gas_eV": {"r²SCAN+rVV10": 1.8, "rev-vdW-DF2": 1.73, "optB88-vdW": 1.5, "HSE06-D3(BJ)": 1.7, "ωB97M-V": 1.82, "spread": "0.32 eV (18%)"}, "the_same_with_the_product_settled_to_a_lower_form_which_the_rates_do_not_use_eV": {"r²SCAN+rVV10": 1.36, "rev-vdW-DF2": 1.35, "optB88-vdW": 1.15, "HSE06-D3(BJ)": 1.21, "ωB97M-V": 1.31, "spread": "0.21 eV (15%)"}, "desorption_barrier_of_the_by_product_eV": {"r²SCAN+rVV10": 1.24, "rev-vdW-DF2": 1.16, "optB88-vdW": 1.24, "HSE06-D3(BJ)": 1.14, "ωB97M-V": 1.03, "spread": "0.21 eV (17%)"}, "vibrations": "calculated", "log10_prefactor_per_second_at_250_C": 11.7}, "log10_rate_of_the_fastest_reaction_per_site_per_second": {"r²SCAN+rVV10": [-17.6, -14.6, -12.5], "rev-vdW-DF2": [-17.1, -14.1, -12.1], "optB88-vdW": [-14.3, -11.9, -10.2], "HSE06-D3(BJ)": [-17.9, -14.8, -12.6], "ωB97M-V": [-22.2, -18.3, -15.6], "spread": [7.9, 6.4, 5.4]}, "other_reactions": [{"equation": "N–H* + MoCp₂H₂ → N–MoH(C₅H₅)₂* + H₂", "r²SCAN+rVV10": {"reaction_energy_with_the_by_product_in_the_gas_eV": -0.03}}]}}, "inhibitor_on_the_clean_surfaces": {"W(110)": {"cell": "1.13 nm², 64 atoms before the gas, 3×3 k-points and 510 eV", "whole_molecule": {"held_by": "2 bonds between its N and the face's W", "shortest_distances_Å": {"its N to the face's W": 2.38}, "its_most_stretched_bond": "Si–N, by 5%", "bader_charge_of_the_bound_molecule_e": -0.11, "binding_energy_eV": {"r²SCAN+rVV10": -1.95, "rev-vdW-DF2": -1.6, "optB88-vdW": -1.61, "spread": "0.35 eV (18%)"}, "vibrations": "calculated", "desorption": {"log10_prefactor_per_second_at_250_C": 20.9, "log10_rate_constant_per_second": {"r²SCAN+rVV10": [-1.4, 2.9, 5.7], "rev-vdW-DF2": [2.7, 6.2, 8.5], "optB88-vdW": [2.5, 6.1, 8.4], "spread": [4.1, 3.3, 2.8]}}}, "fastest_reaction_by_r²SCAN+rVV10_at_250_C": {"equation": "SiMe₂(NMe₂)₂ → C₆H₁₇N₂Si* + H*, by C–H scission", "sort": "scission of one of its C–H bonds", "lengths_at_its_top_Å": {"C–H, parting": 1.41}, "bader_charge_of_the_gas's_atoms_at_its_end_e": -0.96, "barrier_eV": {"r²SCAN+rVV10": 0.21, "rev-vdW-DF2": 0.23, "optB88-vdW": 0.34, "spread": "0.13 eV (62%)"}, "top_eV": {"r²SCAN+rVV10": -1.74, "rev-vdW-DF2": -1.37, "optB88-vdW": -1.27, "spread": "0.47 eV (27%)"}, "vibrations": "calculated and estimated", "log10_prefactor_per_second_at_250_C": 12.4}, "log10_rate_of_the_fastest_reaction_per_site_per_second": {"r²SCAN+rVV10": [5.3, 5.3, 5.2], "rev-vdW-DF2": [5.3, 5.3, 5.2], "optB88-vdW": [5.3, 5.3, 5.2], "spread": [0.0, 0.0, 0.0]}, "other_reactions": [{"equation": "SiMe₂(NMe₂)₂ → SiMe₂(NMe₂)* + NMe₂*", "doubts": ["Some of these results are doubtful; see the notes after them."], "notes_on_the_results": {"doubts": ["On its path the molecule comes near its periodic image, so the values include that contact.", "Its reaction energy is that of a lower form of the product, to which no way was calculated."]}}]}, "Si₃N₄": {"cell": "1.16 nm², 105 atoms before the gas, 1×1 k-points and 510 eV", "whole_molecule": {"held_by": "1 hydrogen bond between its N and the face's H", "shortest_distances_Å": {"its N to the face's H": 2.31}, "bader_charge_of_the_bound_molecule_e": 0.0, "binding_energy_eV": {"r²SCAN+rVV10": -0.75, "rev-vdW-DF2": -0.66, "optB88-vdW": -0.92, "HSE06-D3(BJ)": -0.81, "ωB97M-V": -0.87, "spread": "0.26 eV (35%)"}, "vibrations": "calculated", "desorption": {"log10_prefactor_per_second_at_250_C": 18.2, "log10_rate_constant_per_second": {"r²SCAN+rVV10": [10.6, 12.0, 13.0], "rev-vdW-DF2": [11.7, 12.9, "at once"], "optB88-vdW": [8.6, 10.4, 11.7], "HSE06-D3(BJ)": [9.9, 11.5, 12.5], "ωB97M-V": [9.2, 11.0, 12.1], "spread": [3.1, 2.5, null]}}}, "fastest_reaction_by_r²SCAN+rVV10_at_250_C": {"equation": "N–H* + SiMe₂(NMe₂)₂ → N–SiMe₂(NMe₂)* + HNMe₂", "sort": "exchange of its NMe₂ with the face's N–H", "lengths_at_its_top_Å": {"N–H, parting": 1.69, "H–N, forming": 1.07, "Si–N, forming": 2.45}, "barrier_eV": {"r²SCAN+rVV10": 1.43, "rev-vdW-DF2": 1.38, "optB88-vdW": 1.43, "HSE06-D3(BJ)": 1.43, "ωB97M-V": 1.49, "spread": "0.11 eV (8%)"}, "top_eV": {"r²SCAN+rVV10": 0.68, "rev-vdW-DF2": 0.72, "optB88-vdW": 0.5, "HSE06-D3(BJ)": 0.61, "ωB97M-V": 0.62, "spread": "0.22 eV (32%)"}, "reaction_energy_with_the_by_product_in_the_gas_eV": {"r²SCAN+rVV10": -0.47, "rev-vdW-DF2": -0.41, "optB88-vdW": -0.56, "HSE06-D3(BJ)": -0.62, "ωB97M-V": -0.55, "spread": "0.21 eV (45%)"}, "desorption_barrier_of_the_by_product_eV": {"r²SCAN+rVV10": 0.43, "rev-vdW-DF2": 0.41, "optB88-vdW": 0.52, "HSE06-D3(BJ)": 0.48, "ωB97M-V": 0.45, "spread": "0.11 eV (26%)"}, "vibrations": "calculated", "log10_prefactor_per_second_at_250_C": 11.3}, "log10_rate_of_the_fastest_reaction_per_site_per_second": {"r²SCAN+rVV10": [-10.9, -9.2, -8.0], "rev-vdW-DF2": [-11.4, -9.6, -8.3], "optB88-vdW": [-8.8, -7.5, -6.6], "HSE06-D3(BJ)": [-10.1, -8.6, -7.5], "ωB97M-V": [-10.3, -8.7, -7.6], "spread": [2.6, 2.1, 1.7]}}}, "inhibitor_layers": {"W(110)": {"form": "a layer of SiC₄H₁₂N and C₂H₆N from SiMe₂(NMe₂)₂, held by Si–W and N–W bonds (SiMe₂(NMe₂)₂ → SiC₄H₁₂N* + C₂H₆N*)", "molecules_in_the_cell": 2, "molecules_per_nm2": 1.3, "height_Å": 4.6, "bonds_to_the_face_of_its_largest_fragment": {"Si–W": {"for_each_molecule": 2.0, "mean_Å": 2.73}, "N–W": {"for_each_molecule": 1.0, "mean_Å": 2.28}}, "share_of_the_face_hidden_from_above": 0.83, "widest_opening_from_above_Å": 2.0, "widest_opening_with_one_missing_Å": 6.2, "energy_of_adding_the_first_eV": {"r²SCAN+rVV10": -3.34, "rev-vdW-DF2": -3.0, "optB88-vdW": -2.93, "spread": "0.41 eV (12%)"}, "loss_by_heat": {"equation": "C₄H₁₂NSi* → CH₃* + C₃H₉NSi*", "doubts": ["Only the scission of one of each molecule's Si–C bonds was searched. Its other bonds may part far sooner.", "Some of these results are doubtful; see the notes after them."], "top_eV": {"r²SCAN+rVV10": 0.74, "rev-vdW-DF2": 0.73, "optB88-vdW": 0.76, "spread": "0.03 eV (4%)"}, "reaction_energy_eV": {"r²SCAN+rVV10": 0.48, "rev-vdW-DF2": 0.46, "optB88-vdW": 0.49, "spread": "0.03 eV (6%)"}, "vibrations": "calculated and estimated", "log10_rate_of_crossing_its_top_per_molecule_per_second": {"r²SCAN+rVV10": [4.2, 5.9, 7.0], "rev-vdW-DF2": [4.4, 6.0, 7.1], "optB88-vdW": [4.0, 5.7, 6.9], "spread": [0.4, 0.3, 0.2]}, "notes_on_the_results": {"doubts": ["By r²SCAN+rVV10 at 250 °C its product mostly falls back, so its rate of crossing is an upper limit on its decomposing by this path.", "In C₄H₁₂NSi* → CH₃* + C₃H₉NSi* nothing was followed to the gas. Its products lie where the path ended, which may be far above their lowest places. So the molecule may decompose nearly as fast as it crosses that top."]}}}, "Si₃N₄": {"no_layer": "No layer was built, since by r²SCAN+rVV10 the whole molecule leaves within a second even at 100 °C, and no reaction that was found would leave a lasting product within an hour at 1 kPa and up to 400 °C."}}, "precursor_on_a_full_layer": {"W(110)": {"note": "These take the layer as given, though r²SCAN+rVV10 doesn't show it to stay at 150 or 250 or 350 °C.", "cell": "1.48 nm², with 138 atoms in the slab and its layer, 2×2 k-points and a cutoff of 510 eV", "whole_molecule": {"held_by": "no bond or hydrogen bond, going by distances", "shortest_distances_Å": {"its H to an inhibitor's H": 2.14}, "height_of_its_Mo_above_the_undisturbed_layer's_highest_heavy_atom_Å": 2.9, "bader_charge_of_the_bound_molecule_e": -0.01, "binding_energy_eV": {"r²SCAN+rVV10": -0.69, "rev-vdW-DF2": -0.6, "optB88-vdW": -0.82, "spread": "0.22 eV (32%)"}, "vibrations": "estimated", "desorption": {"log10_prefactor_per_second_at_250_C": 17.0, "log10_rate_constant_per_second": {"r²SCAN+rVV10": [10.1, 11.5, 12.4], "rev-vdW-DF2": [11.2, 12.4, 13.1], "optB88-vdW": [8.6, 10.3, 11.3], "spread": [2.6, 2.1, 1.8]}}}, "fastest_reaction_by_r²SCAN+rVV10_at_250_C": {"equation": "MoCp₂H₂ → C₁₀H₁₁Mo* + H*, by C–H scission", "doubts": ["Some of these results are doubtful; see the notes after them."], "sort": "scission of one of its C–H bonds", "lengths_at_its_top_Å": {"C–H, parting": 1.14}, "barrier_eV": {"r²SCAN+rVV10": 0.87, "rev-vdW-DF2": 1.1, "optB88-vdW": 1.24, "spread": "0.37 eV (43%)"}, "top_eV": {"r²SCAN+rVV10": 0.18, "rev-vdW-DF2": 0.51, "optB88-vdW": 0.43, "spread": "0.33 eV (183%)"}, "reaction_energy_eV": {"r²SCAN+rVV10": -0.75, "rev-vdW-DF2": -0.34, "optB88-vdW": -0.39, "spread": "0.41 eV (55%)"}, "vibrations": "estimated", "log10_prefactor_per_second_at_250_C": 10.9, "notes_on_the_results": {"doubts": ["By r²SCAN+rVV10 at 250 °C its H could return within a second, so its rate holds only if that H is carried off.", "Its saddle wasn't followed down to the reactants and the products.", "The search moved inhibitors by up to 2.5 Å across the face, and the energies include that. No barrier to those moves was calculated, so the layer may block more than this shows.", "Other bonds changed too, or an inhibitor was pushed up, and the energies include that."]}}, "log10_rate_of_the_fastest_reaction_per_site_per_second": {"r²SCAN+rVV10": [-4.1, -3.8, -3.5], "rev-vdW-DF2": [-8.0, -6.9, -6.1], "optB88-vdW": [-7.0, -6.1, -5.5], "spread": [3.9, 3.1, 2.6]}, "other_reactions": [{"doubts": ["Its top is a structure with a sum of its reacting bonds' lengths held where, in DFT's own scan along that, the force on its spring changed sign.", "Some of these results are doubtful; see the notes after them."], "r²SCAN+rVV10": {"top_eV": 1.86, "reaction_energy_eV": -0.3}, "notes_on_the_results": {"doubts": ["Its top is a constrained structure, and no saddle.", "Other bonds changed too, or an inhibitor was pushed up, and the energies include that."]}}]}}, "precursor_on_a_layer_with_one_molecule_missing": {"W(110)": {"note": "These take the layer as given, though r²SCAN+rVV10 doesn't show it to stay at 150 or 250 or 350 °C.", "cell": "1.48 nm², with 111 atoms in the slab and its layer, 2×2 k-points and a cutoff of 510 eV", "not_searched": ["No further reaction was searched, since in the learned potential the precursor reacts freely with the face itself."], "whole_molecule": {"held_by": "bonding of its Mo to the face's W, bonding of its C to the face's W and bonding of its H to the face's W", "shortest_distances_Å": {"its C to the face's W": 2.11, "its Mo to the face's W": 2.58}, "height_of_its_Mo_above_the_undisturbed_layer's_highest_heavy_atom_Å": -1.4, "bader_charge_of_the_bound_molecule_e": -1.95, "binding_energy_eV": {"r²SCAN+rVV10": -4.67, "rev-vdW-DF2": -4.07, "optB88-vdW": -3.87, "spread": "0.80 eV (17%)"}, "vibrations": "estimated", "desorption": {"log10_prefactor_per_second_at_250_C": 18.9, "log10_rate_constant_per_second": {"r²SCAN+rVV10": [-36.5, -25.9, -18.7], "rev-vdW-DF2": [-29.3, -20.1, -13.8], "optB88-vdW": [-26.9, -18.1, -12.2], "spread": [9.6, 7.8, 6.5]}}}, "fastest_reaction_by_r²SCAN+rVV10_at_250_C": {"equation": "MoCp₂H₂ → MoH(C₅H₅)₂* + H*", "doubts": ["Some of these results are doubtful; see the notes after them."], "sort": "scission of its Mo–H bond", "lengths_at_its_top_Å": {"Mo–H, parting": 2.39}, "barrier_eV": {"r²SCAN+rVV10": 0.43, "rev-vdW-DF2": 0.41, "optB88-vdW": 0.41, "spread": "0.02 eV (5%)"}, "top_eV": {"r²SCAN+rVV10": -4.24, "rev-vdW-DF2": -3.66, "optB88-vdW": -3.46, "spread": "0.78 eV (18%)"}, "reaction_energy_eV": {"r²SCAN+rVV10": -4.6, "rev-vdW-DF2": -3.99, "optB88-vdW": -3.77, "spread": "0.83 eV (18%)"}, "vibrations": "estimated", "log10_prefactor_per_second_at_250_C": 12.6, "notes_on_the_results": {"doubts": ["By r²SCAN+rVV10 at 250 °C its H could return within a second, so its rate holds only if that H is carried off."]}}, "log10_rate_of_the_fastest_reaction_per_site_per_second": {"r²SCAN+rVV10": [4.2, 4.2, 4.1], "rev-vdW-DF2": [4.2, 4.2, 4.1], "optB88-vdW": [4.2, 4.2, 4.1], "spread": [0.0, 0.0, 0.0]}, "other_reactions": [{"equation": "MoCp₂H₂ → its products* (Mo–H parted)", "doubts": ["Some of these results are doubtful; see the notes after them."], "r²SCAN+rVV10": {"reaction_energy_eV": -3.55}, "notes_on_the_results": {"doubts": ["No barrier was found.", "At 250 °C its product mostly falls back.", "That nothing hinders its way from the gas is the learned potential's finding alone."]}}]}}, "comparison": {"about": "These are calculated steps on ideal slabs, and no forecast of whether or where a film grows, even where the methods agree. A rule that we built on such steps called 22 of 50 published cases of selective deposition rightly (44%), where always saying “no selectivity” gets 25. What follows comes from the same states as the rates above. The precursor's uptake is how often an empty site gains it for at least a second. Where the bound molecule stays that long, every collision is assumed to count, less any that a calculated saddle before that state turns back. Otherwise it's the collisions times the chance of its likeliest reaction that leaves its central atom there. It has a range where a product can fall back or carry that atom off, or where the whole molecule, if it ignored its neighbours, would fill most sites but leaves within a second, as the further step that uses that state up takes a second or no time. Where r²SCAN+rVV10 has a by-product leave within that second, its calculated exit is the further step, and gives no range. By our own criterion the inhibitor stays where a lone molecule takes the layer's form within 100 s at 100 Pa, and then can't return to the gas within a second. A form that loses an H to a metal, or an acidic one to a bare metallic nitride's N or a metal's adsorbed O (whose hop to the metal is assumed), stays instead unless it's over 0.2 eV uphill in free energy, with that H adsorbed or gone as H₂ at 0.1 Pa, and always where we lack the H's energy. The layer is then taken to be complete, unless heat removes one of its molecules, or takes one over the top of a scission on a metal (other than a β hydrogen's), within a second, which may only thin it, and the precursor then has no rate. Nor has it where a form that wouldn't last crosses such a top, or loses one of two fragments other than H, sooner than it returns to the gas. Otherwise, where no form stays the surface is taken to be clean, though a few molecules may still break there, and where only another form does, whose layer wasn't calculated, the precursor has no rate. A layer is full by our own cut-off on what a further molecule gains, and a missing molecule's site is as it was before the inhibitor came. Further bonds, cross-links and reactions of a molecule's leftover ligands are left out, and only a few sorts of loss were searched. A form that has given off a by-product is assumed not to return, though on a hydroxylated oxide it might, by taking a neighbouring OH's proton.", "the_inhibitor's_fate": {"W(110)": {"note": "These leave out a possible way of decomposing, which wasn't searched.", "r²SCAN+rVV10": ["thins or decomposes", "thins or decomposes", "thins or decomposes"], "rev-vdW-DF2": ["thins or decomposes", "thins or decomposes", "thins or decomposes"], "optB88-vdW": ["thins or decomposes", "thins or decomposes", "thins or decomposes"]}, "Si₃N₄": {"r²SCAN+rVV10": ["reacts too slowly to stay", "reacts too slowly to stay", "reacts too slowly to stay"], "rev-vdW-DF2": ["reacts too slowly to stay", "reacts too slowly to stay", "reacts too slowly to stay"], "optB88-vdW": ["reacts too slowly to stay", "reacts too slowly to stay", "reacts too slowly to stay"], "HSE06-D3(BJ)": ["reacts too slowly to stay", "reacts too slowly to stay", "reacts too slowly to stay"], "ωB97M-V": ["reacts too slowly to stay", "reacts too slowly to stay", "reacts too slowly to stay"]}}, "log10_of_the_precursor's_uptake_on_W(110)_over_that_on_Si₃N₄": {"without the inhibitor": {"r²SCAN+rVV10": [21.8, 18.7, 16.6], "rev-vdW-DF2": [21.3, 18.3, 16.2], "optB88-vdW": [18.5, 16.1, 14.3], "spread": [3.3, 2.6, 2.3]}}, "at_250_C": {"the inhibitor": "By r²SCAN+rVV10, on W(110) the inhibitor thins or decomposes, and on Si₃N₄ it reacts too slowly to stay. On W(110) heat breaks up a better-held molecule of the layer in very roughly 10^-6 s (C₄H₁₂NSi* → CH₃* + C₃H₉NSi*, +0.5 eV), though its fragments may rejoin. What that leaves can differ from the calculated gap.", "without the inhibitor": "By r²SCAN+rVV10, on W(110) the precursor binds by 5.5 eV and stays, and is assumed to be taken up at every collision, which is an upper limit, as any barrier on its way in is left out. On W(110) its bound state already has a bond far longer than in the gas, and so is partly reacted. On Si₃N₄ the precursor is taken up by reacting (N–H* + MoCp₂H₂ → N–MoH₂(C₅H₅)* + CpH), at under 10^-10 s⁻¹. Its calculated uptake is at least tenfold faster on W(110) by all 3 methods."}}, "run_times": {"about": "Measured hours of all the calculations that this pair draws on, most of which other records share. A card is a GPU.", "programs": ["dft", "dft", "PET-MAD-S 1.6.0", "simple-dftd3 1.7"], "r²SCAN+rVV10": {"core_hours": 1291.32, "card_hours": 0.19}, "rev-vdW-DF2": {"core_hours": 111.5}, "optB88-vdW": {"core_hours": 110.89}, "HSE06-D3(BJ)": {"core_hours": 15.24, "card_hours": 0.03}, "ωB97M-V": {"core_hours": 61.46, "card_hours": 0.05}, "searches, and other runs": {"core_hours": 435.12, "card_hours": 0.2}}}